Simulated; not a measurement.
{"formula": "TlSbO2", "space_group": "C2/c", "property": "Bader charges", "method": {"name": "r²SCAN+rVV10, with Bader's analysis of the density", "program": "our DFT code", "known_error": "In our tests on over 100 crystals, our DFT code's and VASP's mean charges of an element differed by 0.01 e in the median, and by about 0.3 e at most, in perchlorates, where our DFT code's match a calculation with all the electrons."}, "notes": ["A Bader charge is not an oxidation state: in a salt it's usually smaller, and in an alloy it also counts how the atoms share the space.", "Our own script averages the atoms' charges, and gives any maximum of the density on a bond between two like atoms of a non-metal or metalloid to those atoms.", "The values leave out spin–orbit coupling.", "The remaining notes are on the crystal's structure and ground state.", "The gap in r²SCAN+rVV10 is typically 20 to 30% too narrow, by our tests."], "values": {"mean_charges_e": {"Tl": 0.7, "Sb": 1.85, "O": -1.27}, "mean_basin_volumes_Å3": {"Tl": 28.3, "Sb": 22.7, "O": 14.3}}, "structure": {"cell": {"a": 7.326, "b": 10.269, "c": 5.414, "beta": 128.6}, "sites": [["Tl", "4e", 0, 0.1462, 0.25], ["Sb", "4e", 0, 0.5888, 0.25], ["O", "8f", 0.2154, 0.4796, 0.2247]], "relaxed_in": "r²SCAN+rVV10", "starting_structure": "a calculated one, made by putting other elements into a structure from the Materials Project or the Crystallography Open Database and relaxing it with the learned potential PET-OMat"}, "ground_state": {"method": "r²SCAN+rVV10", "program": "our DFT code", "energy_above_hull_meV_per_atom": 10, "magnetic_order": "none"}, "notes_on_the_results": {"notes": ["The remaining notes are on the crystal's structure and ground state.", "The crystal lies 10 meV per atom above another structure of this formula, one from our own calculations in space group Pbcm."]}, "run_times": {"this_property": ["Our DFT code, r²SCAN+rVV10 single point with Bader charges (8 atoms, 245 k-points): 33 s on 4 vCPUs (Intel Xeon)."]}}